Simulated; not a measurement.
{"formula": "LiPaI6", "space_group": "C2", "property": "spin–orbit splittings at the band edges", "method": {"name": "r²SCAN with spin–orbit coupling", "program": "dft", "known_error": "In our tests on 11 semiconductors with no atom heavier than tellurium, r²SCAN's split-off energies were typically 5% under the measured ones (in Carrier and Wei, arXiv:cond-mat/0403409), while its gaps are usually too narrow, and its spin splittings have had only one test against measurement (Sakano et al., arXiv:1205.3005)."}, "notes": ["The bands, and so the gap, were made self-consistent with spin–orbit coupling, with no atom moved.", "Coordinates of k are in the reciprocal axes of the conventional cell.", "The remaining notes are on the crystal's structure and ground state.", "Few compounds of Pa have been made, so a missing competing phase is likelier than usual.", "Where empty 5f levels set the gap, that in r²SCAN+rVV10 can be far narrower than a hybrid functional's, and we haven't tested it against measurement.", "With spin–orbit coupling a gap in r²SCAN+rVV10 is usually too narrow, so it needn't be nearer the real one than the gap without."], "caution": "Some of these results are doubtful; see the notes after them.", "values": {"r²SCAN_gap_without_the_coupling_eV": 1.46, "r²SCAN_gap_with_the_coupling_eV": 1.26, "valence_top_at": "near k = (0.05, 1, −0.03)", "conduction_bottom_at": "near k = (0.07, 0, 0.07)", "valence_spin_splitting_meV": 2, "valence_spin_splitting_coefficient_α_eV_Å": 0.05, "conduction_spin_splitting_meV": 2, "conduction_spin_splitting_coefficient_α_eV_Å": "under 0.05"}, "structure": {"cell": {"a": 7.367, "b": 12.679, "c": 7.268, "beta": 109.24}, "sites": [["Li", "2a", 0, 0, 0], ["Pa", "2b", 0, 0.1475, 0.5], ["I", "4c", 0.2377, 0.9814, 0.7535], ["I", "4c", 0.2418, 0.3087, 0.7499], ["I", "4c", 0.2457, 0.6453, 0.7392]], "relaxed_in": "r²SCAN+rVV10", "starting_structure": "a guess, made by putting other elements into another crystal's structure, and relaxing or resizing it with learned potentials"}, "ground_state": {"method": "r²SCAN+rVV10", "program": "dft", "energy_above_hull_meV_per_atom": 0, "magnetic_order": "none"}, "notes_on_the_results": {"notes": ["r²SCAN's gap with the coupling, 1.26 eV, is well under HSE06's with spin–orbit coupling, 2.17, which can make the spin splittings many times too large.", "Without the coupling, neither edge is a threefold level that lies clear of the other bands, so no split-off energy is given.", "Spins at the valence edge: the band's two branches lie 2.4 meV apart. The edge lies 0.045 Å⁻¹ from the zone-boundary point k = (0, 1, 0), where time reversal makes them meet, and under 1 meV higher than the band there. Near that point they part by 2αk, with a linear coefficient α of 0.05 eV Å along [1 0 1], under 0.05 roughly along [1 0 −1], and next to nothing at right angles to both. The spins mix Rashba's pattern with a radial one. Their component along any one axis makes up at most 87% of their squared length, with each direction of k weighted by its splitting squared. But the spin–orbit field that splits the branches keeps less to one axis than the spins do, since they follow it more fully along some axes than along others. The field's share, which is the largest α² over the sum of α² along α's three principal axes, is 82%, and counts as the overall share. Rashba's pattern makes up 17% of the spins' squared length, with the same weights.", "Spins at the conduction edge: the band's two branches lie 1.6 meV apart. The edge lies 0.099 Å⁻¹ from Γ, where time reversal makes them meet, and under 1 meV lower than the band there. Near Γ they have no splitting that is linear in k, or one with a coefficient under 0.05 eV Å. The fit gives about 0.013, which is too small to be resolved here.", "The remaining notes are on the crystal's structure and ground state.", "The crystal's relaxation moved far from the starting structure.", "The crystal's strongest bonds, judged by their lengths, formed chains before its relaxation, and now form a three-dimensional network."]}, "run_times": {"this_property": ["r²SCAN single point, 2 runs (8 atoms): 8 s (30 k-points) and 14 s (5×5×5 k-mesh) on 4 vCPUs (AMD EPYC).", "r²SCAN single point with band energies (8 atoms, 30 k-points, bands at 85 k-points): 7 s on 16 vCPUs (AMD EPYC).", "r²SCAN single point with band energies (8 atoms, 30 k-points, bands at 35 k-points): 12 s on 4 vCPUs (AMD EPYC).", "r²SCAN+SOC single point with band energies (8 atoms, 30 k-points, with a search for the band edges over many further k-points): 26 s on 16 vCPUs (AMD EPYC).", "Together these used 11 vCPU-minutes."]}}